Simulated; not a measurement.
{"fragment": "B2", "formula": "B2", "face": "PtSi(011)", "about": "Part of a survey of atoms and small clusters of C, B, Si and P, some with N or O, which a precursor or co-reactant might leave in the thermal atomic layer deposition of PtSi on itself. The slab was cut from the crystal at rev-vdW-DF2's lattice (a = 5.657, b = 3.626, c = 5.967 Å), and is 8.2 Å thick, with its lowest 50% of atoms held and Si outermost. In rev-vdW-DF2 it had the lowest surface energy of 37 endings of 9 low-index faces that aren't polar, each in its smallest cell, at chemical potentials midway between those of the film's equilibria with its two neighbouring solids. In rev-vdW-DF2's tests of this slab with Cl, CO and an adatom, a finer k-mesh than the energies' moved an energy of adsorption by up to 0.02 eV (1.4%), and more held layers by 0.11 eV (9.7%), where the percentages are of those energies' mean size.", "method": "Plane-wave PAW DFT. rev-vdW-DF2 made the structures and vibrations, from starts that learned potentials proposed, and r²SCAN+rVV10, optB88-vdW and RPBE are single points on those structures. optB88-vdW is close kin to rev-vdW-DF2, so their agreement shows little, and RPBE has no dispersion, so it binds large fragments too weakly. A star marks what is adsorbed. Each fragment is alone in its cell on a clean face, where a film that grows is crowded and rough. Energies are electronic, with no zero-point energy unless they say so. The slab is Pt48Si48, with its lowest 48 atoms held, in a cell of 1.58 nm² by 22.5 Å, with a dipole correction. Its k-mesh is 2×2 shifted for structures and 2×2 shifted for energies, which are extrapolated from a Gaussian smearing of 0.2 eV. Each energy had a search for lower electronic states. rev-vdW-DF2's also tested for a magnet, and the other methods have spin only where it found one. Free molecules and solids were relaxed in rev-vdW-DF2 too, in cells and meshes of their own, and each method has one cutoff for them and the slab. Atoms count as bonded within 1.22 times the sum of their covalent radii plus 0.1 Å, and hollows of different stacking aren't told apart. Wavenumbers are with the slab held still, so by the reduced mass the stretch of a bond to one of its atoms is too low, by up to about half where that atom is much the lighter.", "search": "The learned potential PET-MAD relaxed 40 starts, which were made by docking it at random sites. It then tried 16 changes to the lowest. Another learned potential relaxed 48 more starts. DFT relaxed 5 of the proposed structures.", "known_errors": ["Against 9 binding energies of H, O and small molecules on Ru, Rh and Ir, derived from measurements, the mean absolute error was 0.33 eV (29% of the mean size) in rev-vdW-DF2, 0.49 (43%) in r²SCAN+rVV10, 0.33 (29%) in optB88-vdW and 0.29 (25%) in RPBE. In rev-vdW-DF2, all of them were too strong. RPBE's error is mostly that of NH₃ and two alkanes, which it binds too weakly or not at all. In rev-vdW-DF2, 7 differences between them of over 0.2 eV (0.61 on average) were 25% off, and 100% had the right sign. So rev-vdW-DF2 missed our pass mark (0.2 eV and 25%, with differences under 50% off and 85% right in sign). Trends between faces are barely tested. No measured case had a halogen, a precursor or a large ligand, or was on Mo or a compound.", "No measured case had B, Si, P, a bare cluster or a C–C scission, and the error in an energy of formation grows with each atom.", "A random 75 early fragments were searched again, about three times as hard and from another seed. In rev-vdW-DF2 that found a state over 0.1 eV lower (3% of a mean formation energy) in 6 of them, by at most 0.8 eV. The larger ones among them had had about 50 to 65 starts on PET-MAD, where later ones have 112."], "formation_energy_eV": {"reaction": "2 BH3(g) → B2* + 3 H2(g)", "rev-vdW-DF2": 0.04, "r²SCAN+rVV10": 0.11, "optB88-vdW": 0.29, "RPBE": 0.48, "range": "0.44 eV, 191% of their mean size (0.25 eV without RPBE)", "signs": "agree"}, "formation_energy_per_atom_eV": {"rev-vdW-DF2": 0.02, "r²SCAN+rVV10": 0.06, "optB88-vdW": 0.14, "RPBE": 0.24}, "in_rev-vdW-DF2": {"bonded": "B to 2 Pt and 1 Si; B to 1 Pt and 2 Si", "bonds_to_the_slab_Å": {"B1–Si(s)": [2.03], "B1–Pt(s)": [2.26, 2.27], "B2–Si(s)": [1.98, 2.54], "B2–Pt(s)": [2.44]}, "own_bonds_Å": {"B1–B2": 1.62}, "bader_charge_e": -0.87, "bader_charges_e": {"B1": -0.33, "B2": -0.54}, "work_function_eV": {"clean": 5.07, "with_it": 5.09}, "d_band_centre_of_the_bonded_atoms_when_clean_eV": -3.44, "largest_move_of_a_slab_atom_Å": 0.32, "wavenumbers_cm-1": "181 290 342 381 520 1060", "poses_and_their_eV_above_it_on_the_structures_mesh": [["B to 2 Pt and 1 Si; B to 1 Pt and 2 Si", 0.0], ["B to 2 Pt and 1 Si (×2)", 0.21], ["B to 1 Pt and 2 Si; B to 2 Pt", 0.28], ["B to 2 Pt and 1 Si; B to 1 Pt and 1 Si", 0.38]], "structure_Å": "B1 0.00 0.00 0.55; B2 1.33 -0.94 0.54; Pt(s) -0.93 -0.88 -1.31; Pt(s) 0.65 1.56 -0.96; Si(s) -1.63 1.18 0.28; Si(s) 1.44 -0.61 -1.98; Pt(s) 1.12 -2.86 -0.94; Si(s) 3.14 -1.61 0.11"}, "run_times": ["a search for a fragment's poses with the learned potential PET-MAD (98 atoms): 130 s on 16 vCPUs (AMD EPYC).", "relaxations with a learned potential, and not DFT (98 atoms): 6 s on one shared H100.", "rev-vdW-DF2 relaxation of a slab, 6 runs (96 to 98 atoms): 43 to 213 s each on 16 vCPUs (AMD EPYC, Intel Xeon).", "rev-vdW-DF2 single point on a slab, with a search for lower electronic states, 3 runs (96 to 98 atoms): 43 to 395 s each on 16 vCPUs (AMD EPYC).", "r²SCAN+rVV10 single point on a slab, with a search for lower electronic states, 2 runs (96 to 98 atoms): 173 to 204 s each on 16 vCPUs (AMD EPYC).", "optB88-vdW single point on a slab, with a search for lower electronic states, 2 runs (96 to 98 atoms): 36 to 54 s each on 16 vCPUs (AMD EPYC).", "RPBE single point on a slab, with a search for lower electronic states, 2 runs (96 to 98 atoms): 30 to 36 s each on 16 vCPUs (AMD EPYC).", "rev-vdW-DF2 force constants of an adsorbate by finite differences in the DFT code (98 atoms): 344 s on 16 vCPUs (Intel Xeon)."]}